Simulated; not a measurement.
{"formula": "Sc3FeAl3Ge2", "space_group": "P-62m", "property": "plasma frequency and Fermi velocity", "method": {"name": "r²SCAN", "program": "The DFT code and BoltzTraP2 26.3.1", "known_error": "In our tests on 28 metals, its plasma frequencies missed the measured ones by 13% in the median and were mostly too high, most of all in the magnets Fe and FeSn, at 1.7 and 2.6 times the measured."}, "notes": ["BoltzTraP2 interpolated the bands from 168 irreducible k-points. The sums over the Fermi surface are at 300 K, without spin–orbit coupling. The plasma frequency is Drude's, unscreened. All electrons are taken to have one mean free path λ, which isn't calculated. Correlations that make electrons heavier are left out.", "These are the figures of the magnetic order that is given, and can change much with that order.", "The remaining notes are on the crystal's structure and ground state.", "r²SCAN can give a metal moments that are too large, or that the real one lacks, and can choose the wrong order."], "caution": "Some of these results are doubtful; see the notes after them.", "values": {"plasma_frequency_eV": 0.85, "rms_fermi_velocity_1e5_m_per_s": 1.69, "resistivity_times_mean_free_path_1e-16_ohm_m2": 135, "lowest_plasma_frequency_eV": 0.74, "highest_plasma_frequency_eV": 1.04, "resistivity_times_mean_free_path_along_best_axis_1e-16_ohm_m2": 84.6, "resistivity_times_mean_free_path_along_worst_axis_1e-16_ohm_m2": 191}, "structure": {"cell": {"a": 6.652, "c": 3.991}, "sites": [["Sc", "3f", 0.408, 0, 0], ["Fe", "1a", 0, 0, 0], ["Al", "3g", 0.7685, 0, 0.5], ["Ge", "2d", "1/3", "2/3", 0.5]], "relaxed_in": "r²SCAN", "starting_structure": "a calculated one from the Open Quantum Materials Database"}, "ground_state": {"method": "r²SCAN", "program": "dft", "energy_above_hull_meV_per_atom": 0, "magnetic_order": "antiferromagnetic"}, "notes_on_the_results": {"notes": ["The plasma frequency is 0.74 eV in the ab plane and 1.04 along c, with a root mean square of 0.85. On their own k-mesh, these sums have 0.16 states per eV and atom at the Fermi level.", "The resistivity times λ is 191 × 10⁻¹⁶ Ω m² in the ab plane and 84.6 along c, with a harmonic mean of 135.", "In this method it has few carriers, whose number rests on a slight overlap of the bands, so these figures are only rough."]}, "run_times": {"this_property": ["r²SCAN single point with band energies, 5 runs (18 atoms, 448 k-points, spin-polarised): from 33 s (bands at 32 k-points) to 2.2 min (bands at 320 k-points) on 16 vCPUs (AMD EPYC), summing to 6.6 min.", "BoltzTraP2, band interpolation and Boltzmann transport, 3 runs (18 atoms, 16 bands): from 3 s (168 irreducible k-points) to 5 s (70 irreducible k-points) on 4 vCPUs (AMD EPYC), summing to 12 s.", "Together these used 1.8 vCPU-hours."]}}